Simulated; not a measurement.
{"formula": "Y11Rh4Ga9", "space_group": "Cmmm", "property": "relaxed structure and formation energy", "method": {"name": "r²SCAN", "program": "dft", "known_error": "On alloys and other crystals with few anions or none in our tests, it missed measured formation enthalpies by 0.05 eV per atom and volumes by 1.5% on average. Its competing phases and elements may have used any of our builds. Put on one zero, their energies agreed within 0.13 meV per atom in nine of ten, but about one magnetic run in fifty ended in another state."}, "notes": ["A learned potential took the relaxation's first steps, and DFT finished it. No distortion of lower symmetry was looked for, except any that an order of spins or orbitals brings, so the crystal may be unstable against one.", "The hull is built from a list of measured and predicted phases of these elements, in the same method. Most of those were relaxed by a learned potential and then loosely by DFT, which in a few left the potential's cell as it was.", "In our tests the cohesive energies of 22 transition metals missed by 0.4 eV per atom on average, and a compound carries its elements' errors in proportion.", "The states at the Fermi level are averaged over about 0.1 eV.", "A label such as Y1 counts that element's sites, in the structure's order.", "The formation energy is relative to hcp Y (ferromagnetic in r²SCAN, unlike the real metal; the moments lower that metal by about 40 meV per Y atom), fcc Rh and α-Ga.", "Our list of phases has no other structure of this formula, so none was compared."], "values": {"formation_energy_eV_per_atom": -0.768, "energy_above_hull_meV_per_atom": 69, "cohesive_energy_eV_per_atom": 4.63, "band_gap_eV": 0.0, "states_at_fermi_level_per_eV_per_atom": 0.48, "unenhanced_sommerfeld_coefficient_mJ_per_K2_per_mol_of_atoms": 1.12, "density_g_per_cm3": 6.42, "volume_Å3_per_atom": 21.73, "magnetic_order": "none", "dimensions_of_bonding": 3, "is_polar": false, "nearest_neighbours_Å": {"Y–Rh": 2.71, "Rh–Ga": 2.8, "Y–Ga": 3.07}, "neighbours": {"Y1": "8 Ga at 3.09 Å and 4 Y (2 at 3.49 and 2 at 3.62 Å) [cuboctahedron]", "Y2": "4 Rh at 2.83 Å, 6 Ga (4 at 3.20 and 2 at 3.23 Å) and 6 Y (2 at 3.62, 2 at 3.67 and 2 at 3.75 Å)", "Y3": "8 Ga (4 at 3.09 and 4 at 3.42 Å) and 5 Y (2 at 3.33, 1 at 3.49 and 2 at 3.62 Å)", "Y4": "4 Rh at 2.88 Å, 6 Ga (4 at 3.17 and 2 at 3.19 Å) and 6 Y (2 at 3.62, 2 at 3.72 and 2 at 3.75 Å)", "Y5": "2 Rh at 2.71 Å (84° apart), 6 Ga (2 at 3.07, 2 at 3.11 and 2 at 3.32 Å) and 6 Y at 3.29 to 3.72 Å", "Rh": "6 Y (2 at 2.71, 2 at 2.83 and 2 at 2.88 Å) and 3 Ga (2 at 2.80 and 1 at 3.04 Å)", "Ga1": "4 Rh at 3.04 Å and 8 Y (4 at 3.19 and 4 at 3.23 Å)", "Ga2 and Ga3": "1 Rh at 2.80 Å, 1 Ga at 2.81 to 2.87 Å and 8 Y at 3.07 to 3.42 Å"}, "shortest_distances_of_other_pairs_Å": {"Rh–Rh": 3.62}, "lowest_mixture_of_other_formulas": [{"formula": "Y3Rh2Ga2", "space_group": "Pbcm", "share_of_atoms": 0.583, "formation_energy_eV_per_atom": -0.89, "structure_is_by_analogy": true}, {"formula": "YGa", "space_group": "Cmcm", "share_of_atoms": 0.417, "formation_energy_eV_per_atom": -0.764, "structure_is_from": "the Materials Project"}], "energy_above_that_mixture_meV_per_atom": 69}, "structure": {"cell": {"a": 13.87, "b": 20.753, "c": 3.623}, "sites": [["Y", "2a", 0, 0, 0], ["Y", "4g", 0.3071, 0, 0], ["Y", "4i", 0, 0.1682, 0], ["Y", "4i", 0, 0.3735, 0], ["Y", "8p", 0.2403, 0.1711, 0], ["Rh", "8q", 0.1568, 0.3979, 0.5], ["Ga", "2c", 0.5, 0, 0.5], ["Ga", "8q", 0.1014, 0.268, 0.5], ["Ga", "8q", 0.1476, 0.0691, 0.5]], "relaxed_in": "r²SCAN", "before_relaxation": {"source": "a guess, made by putting other elements into a known structure and scaling its cell", "space_group": "Cmmm", "cell": {"a": 14.027, "b": 20.998, "c": 3.555}, "sites": [["Y", "2a", 0, 0, 0], ["Y", "4g", 0.3115, 0, 0], ["Y", "4i", 0, 0.1621, 0], ["Y", "4i", 0, 0.3741, 0], ["Y", "8p", 0.2466, 0.1691, 0], ["Rh", "8q", 0.1525, 0.3988, 0.5], ["Ga", "2c", 0.5, 0, 0.5], ["Ga", "8q", 0.1053, 0.2632, 0.5], ["Ga", "8q", 0.1463, 0.0713, 0.5]]}}, "notes_on_the_results": {"notes": ["No lower state came from starting with parallel spins."]}, "run_times": {"relaxation_and_ground_state": ["The learned potential PET-MAD, first guess at the structure, which DFT may not use (24 atoms): 14 s on 4 vCPUs (AMD EPYC).", "r²SCAN single point, 2 runs (24 atoms): 35 s (64 k-points, light settings) and 47 s (20 k-points, spin-polarised) on 4 vCPUs (Intel Xeon).", "r²SCAN single point, 3 runs (24 atoms): from 20 s (64 k-points, spin-polarised, light settings) to 26 s (168 k-points) on 16 vCPUs (Intel Xeon), summing to 71 s.", "r²SCAN relaxation (24 atoms, 90 k-points, 6 steps): 45 s on 16 vCPUs (Intel Xeon).", "r²SCAN single point with band energies (24 atoms, 108 k-points, bands at 104 k-points): 53 s on 16 vCPUs (Intel Xeon).", "Together these used 51 vCPU-minutes."]}}